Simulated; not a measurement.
{"formula": "Zr6FeCu", "space_group": "I4/mmm", "property": "magnetic ground state among collinear orders", "method": {"name": "r²SCAN", "program": "dft", "known_error": "On metals of V to Ni other than oxides and halides in our tests, it told rightly whether a magnet has a net moment or is an antiferromagnet in 82 of 96, made strong magnets' net moments 14% too large on average, and gave moments to 13 of 22 that have no magnetic order. Its competing phases and elements may have used any of our builds. Put on one zero, their energies agreed within 0.13 meV per atom in nine of ten, but about one magnetic run in fifty ended in another state."}, "notes": ["The moments are spins alone, and a site's is that within a sphere whose radius is about 0.4 of its atom's shortest bond.", "r²SCAN puts the magnetic metals Cr, Fe and Co too low in energy beside many of their compounds, so one that has been made can seem unstable, most of all where that element is among its competing phases.", "Plain r²SCAN's moments in the antiferromagnetic metals that we tested were about right where the measured ones are large, but 1 to 2 μB too high where those are about 2 μB or less. Plain r²SCAN also gives moments, small or large, to many metals that have no magnetic order."], "caution": "Some of these results are doubtful; see the notes after them.", "values": {"magnetic_order": "antiferromagnetic", "kind_of_order_is_decided_in_this_method": true, "net_moment_μB_per_formula_unit": 0.0, "site_moments_μB": {"Fe": [1.68, -1.68]}, "list_of_orders": [{"order": "the ground state's order (spins opposed in all of the Fe–Fe pairs at 4.58 Å and half at 8.27 Å)", "energy_meV_per_magnetic_atom": -14.8}, {"order": "spins opposed in none of the Fe–Fe pairs at 4.58 Å and all at 8.27 Å", "energy_meV_per_magnetic_atom": -12.5}, {"order": "parallel spins", "energy_meV_per_magnetic_atom": 0}, {"order": "spins opposed in half of the Fe–Fe pairs at 4.58 Å and half at 8.27 Å", "energy_meV_per_magnetic_atom": 29}]}, "structure": {"cell": {"a": 4.577, "c": 15.212}, "sites": [["Zr", "4e", 0, 0, 0.2483], ["Zr", "8g", 0, 0.5, 0.1069], ["Fe", "2a", 0, 0, 0], ["Cu", "2b", 0, 0, 0.5]], "relaxed_in": "r²SCAN", "starting_structure": "a calculated one from the Alexandria database"}, "ground_state": {"method": "r²SCAN", "program": "dft", "energy_above_hull_meV_per_atom": 61}, "notes_on_the_results": {"notes": ["By their coarse meshes of k-points, the list's energies can be several meV off.", "Spins are opposed in all of the Fe–Fe pairs at 4.58 Å and in none at 6.47 Å. The spins form alternating (110) layers, 3.2 Å apart.", "This is the lowest state found from nine collinear starts. The list's distances and energies, per Fe, are from rougher runs with fewer k-points, on the structure relaxed from parallel spins. With the two compared states relaxed and with the full k-points, this state lies 15.9 meV per Fe below parallel spins. The list leaves out the state without moments, which lies at +205."]}}